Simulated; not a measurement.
{"material": "In₀.₁₂₅Ga₀.₈₇₅N/Al₀.₅₆₂₅Ga₀.₄₃₇₅N on GaN(0001)", "family": "junctions of wurtzite nitrides and oxides", "design": {"substrate": "GaN", "face": "0001", "first": "In0.125Ga0.875N", "second": "Al0.5625Ga0.4375N"}, "junction": "In₀.₁₂₅Ga₀.₈₇₅N/Al₀.₅₆₂₅Ga₀.₄₃₇₅N on GaN(0001)", "substrate": "GaN", "face": "0001", "method": "VASP. Each layer is strained to the substrate's lattice and relaxed in r²SCAN+rVV10. Its band edges are HSE06's, plus the shift that spin–orbit coupling gives the valence edge in r²SCAN. A superlattice of the two, relaxed in r²SCAN, lines them up. An alloy's conduction edge is the centre of its lowest unfolded valley.", "check_against_measurements": {"summary": "Against ten measured wurtzite junctions, all with GaN or ZnO as one side, changes in the barrier for holes were worse than predicting none. That comes from ScAlN on GaN, which missed a second-hand value (Jin et al., 2020, as quoted by Lonergan et al., 2026) by 0.79 eV. Our DFT code gives the same barrier within 0.01, and the cause is unchecked. Scandium was left out of these rules after that was seen. The other nine missed by 0.07 on average, where their measured barriers average only 0.11 and none is over 0.25, so they miss the bar too. Of four barriers for electrons, two came out at about half the measured value, and one at over twice it. Larger barriers are unchecked, and the gaps weren't scored.", "properties": {"barrier for electrons": {"bar": "missed, with only four measured junctions against the six needed, which were 0.18 eV off on barriers that average 0.33", "least_change_taken_as_resolved": "0.35 eV"}, "barrier for holes": {"bar": "missed, with an error in a change of 0.25 eV, or 0.09 without one junction with scandium, where predicting no change has 0.17 and the bar is half of that", "least_change_taken_as_resolved": "0.35 eV"}}, "failed": {"barrier for holes, counting one junction with scandium, which was then left out of the family": "an error in a change of 0.25 eV, against a bar of 0.09 and 0.17 for predicting no change"}}, "limits": "The atoms are at rest and the interfaces abrupt. Each layer is taken as coherent and uniform, whether or not it could be grown so. This method's gaps are mostly too small, by up to about 0.3 eV in cubic III–V compounds, 0.5 in cubic II–VI ones and 0.9 in ZnO, so it can close a narrow gap that is really open. On this polar face the layers' polarisation gives them fields. The barriers are the steps at the interfaces, without those. An alloy's small cell can split its top valence bands without any strain, which lifts its valence edge. The small cell also mixes the valleys, so the conduction edge can lie 0.3 eV above the cell's lowest level, and is then uncertain by about 0.1. The line-up is the mean over two cuts of the alloy's cell, of which the first is shown.", "definition": "A barrier is the step in energy that a carrier meets in passing from the first layer into the second, as the mean of the superlattice's two interfaces. For electrons it is the second layer's conduction edge less the first's, and for holes the first layer's valence edge less the second's.", "barriers_eV": {"HSE06": {"electrons": 1.013, "holes": 0.474}, "HSE06 with spin–orbit coupling": {"electrons": 1.013, "holes": 0.458}}, "alignment_as_calculated": "of type I, with both carriers in the first layer", "fields_along_0001_in_the_superlattices_layers_MV_per_cm": [-3.7, 4.2], "first_layer": {"material": "In0.125Ga0.875N", "cell": "one special quasirandom structure of 32 atoms", "unstrained_a_by_Vegards_law_A": 3.227, "mean_strain_in_plane_percent": -1.39, "strain_along_growth_axis_percent": 0.8, "mean_tensile_stress_in_plane_GPa": -6.1, "mean_bond_lengths_A": {"Ga–N": 1.944, "In–N": 2.089}, "band_gap_eV": {"HSE06": 2.729, "HSE06 with spin–orbit coupling": 2.746}, "HSE06_valleys_above_conduction_edge_eV": {"Γ": [0.0], "U": [2.35, 2.32, 2.35], "K": [3.23], "M": [3.54, 3.53, 3.54]}, "r2SCAN_splitting_of_top_two_valence_bands_by_strain_and_the_cells_low_symmetry_eV": 0.017, "structure_before_relaxing": {"cell_A": [[6.364, 0.0, 0.0], [-3.182, 5.511, 0.0], [0.0, 0.0, 10.585]], "symbols": ["In", "N", "Ga", "N", "Ga", "N", "Ga", "N", "Ga", "N", "In", "N", "Ga", "N", "Ga", "N", "Ga", "N", "Ga", "N", "Ga", "N", "Ga", "N", "Ga", "N", "Ga", "N", "Ga", "N", "Ga", "N"], "positions_A": [[0.0, 1.837, 1.323], [0.0, 1.837, 3.308], [1.591, 0.919, 3.969], [1.591, 0.919, 0.662], [0.0, 1.837, 6.616], [0.0, 1.837, 8.6], [1.591, 0.919, 9.262], [1.591, 0.919, 5.954], [-1.591, 4.593, 1.323], [-1.591, 4.593, 3.308], [0.0, 3.674, 3.969], [0.0, 3.674, 0.662], [-1.591, 4.593, 6.616], [-1.591, 4.593, 8.6], [0.0, 3.674, 9.262], [0.0, 3.674, 5.954], [3.182, 1.837, 1.323], [3.182, 1.837, 3.308], [4.773, 0.919, 3.969], [4.773, 0.919, 0.662], [3.182, 1.837, 6.616], [3.182, 1.837, 8.6], [4.773, 0.919, 9.262], [4.773, 0.919, 5.954], [1.591, 4.593, 1.323], [1.591, 4.593, 3.308], [3.182, 3.674, 3.969], [3.182, 3.674, 0.662], [1.591, 4.593, 6.616], [1.591, 4.593, 8.6], [3.182, 3.674, 9.262], [3.182, 3.674, 5.954]]}, "structure_after_relaxing": {"cell_A": [[6.364, 0.0, 0.0], [-3.182, 5.511, 0.0], [0.0, 0.0, 10.58]], "symbols": ["In", "N", "Ga", "N", "Ga", "N", "Ga", "N", "Ga", "N", "In", "N", "Ga", "N", "Ga", "N", "Ga", "N", "Ga", "N", "Ga", "N", "Ga", "N", "Ga", "N", "Ga", "N", "Ga", "N", "Ga", "N"], "positions_A": [[-0.0, 1.828, 1.326], [-0.0, 1.738, 3.425], [1.599, 0.904, 4.005], [1.693, 0.876, 0.579], [0.0, 1.809, 6.657], [0.0, 1.827, 8.619], [1.611, 0.916, 9.232], [1.597, 0.903, 5.971], [-1.595, 4.608, 1.275], [-1.681, 4.654, 3.225], [0.0, 3.714, 4.041], [0.0, 3.783, 0.592], [-1.615, 4.591, 6.662], [-1.61, 4.591, 8.602], [-0.0, 3.689, 9.224], [-0.0, 3.672, 6.148], [3.182, 1.829, 1.317], [3.182, 1.833, 3.306], [4.765, 0.904, 4.005], [4.671, 0.876, 0.579], [3.182, 1.84, 6.606], [3.182, 1.848, 8.557], [4.753, 0.916, 9.232], [4.767, 0.903, 5.971], [1.595, 4.608, 1.275], [1.681, 4.654, 3.225], [3.182, 3.686, 3.942], [3.182, 3.664, 0.644], [1.615, 4.591, 6.662], [1.61, 4.591, 8.602], [3.182, 3.664, 9.265], [3.182, 3.675, 5.924]]}}, "second_layer": {"material": "Al0.5625Ga0.4375N", "cell": "one special quasirandom structure of 32 atoms", "unstrained_a_by_Vegards_law_A": 3.137, "mean_strain_in_plane_percent": 1.43, "strain_along_growth_axis_percent": -0.57, "mean_tensile_stress_in_plane_GPa": 6.7, "mean_bond_lengths_A": {"Al–N": 1.907, "Ga–N": 1.958}, "band_gap_eV": {"HSE06": 4.216, "HSE06 with spin–orbit coupling": 4.217}, "HSE06_valleys_above_conduction_edge_eV": {"Γ": [0.0], "U": [1.55, 1.55, 1.56], "K": [2.13], "M": [2.16, 2.17, 2.17]}, "r2SCAN_splitting_of_top_two_valence_bands_by_strain_and_the_cells_low_symmetry_eV": 0.149, "structure_before_relaxing": {"cell_A": [[6.364, 0.0, 0.0], [-3.182, 5.511, 0.0], [0.0, 0.0, 10.038]], "symbols": ["Al", "N", "Al", "N", "Ga", "N", "Al", "N", "Ga", "N", "Al", "N", "Al", "N", "Ga", "N", "Al", "N", "Ga", "N", "Al", "N", "Ga", "N", "Ga", "N", "Al", "N", "Al", "N", "Ga", "N"], "positions_A": [[0.0, 1.837, 1.255], [0.0, 1.837, 3.137], [1.591, 0.919, 3.764], [1.591, 0.919, 0.627], [0.0, 1.837, 6.274], [0.0, 1.837, 8.156], [1.591, 0.919, 8.783], [1.591, 0.919, 5.646], [-1.591, 4.593, 1.255], [-1.591, 4.593, 3.137], [0.0, 3.674, 3.764], [0.0, 3.674, 0.627], [-1.591, 4.593, 6.274], [-1.591, 4.593, 8.156], [0.0, 3.674, 8.783], [0.0, 3.674, 5.646], [3.182, 1.837, 1.255], [3.182, 1.837, 3.137], [4.773, 0.919, 3.764], [4.773, 0.919, 0.627], [3.182, 1.837, 6.274], [3.182, 1.837, 8.156], [4.773, 0.919, 8.783], [4.773, 0.919, 5.646], [1.591, 4.593, 1.255], [1.591, 4.593, 3.137], [3.182, 3.674, 3.764], [3.182, 3.674, 0.627], [1.591, 4.593, 6.274], [1.591, 4.593, 8.156], [3.182, 3.674, 8.783], [3.182, 3.674, 5.646]]}, "structure_after_relaxing": {"cell_A": [[6.364, 0.0, 0.0], [-3.182, 5.511, 0.0], [0.0, 0.0, 10.066]], "symbols": ["Al", "N", "Al", "N", "Ga", "N", "Al", "N", "Ga", "N", "Al", "N", "Al", "N", "Ga", "N", "Al", "N", "Ga", "N", "Al", "N", "Ga", "N", "Ga", "N", "Al", "N", "Al", "N", "Ga", "N"], "positions_A": [[0.008, 1.834, 1.248], [0.039, 1.856, 3.154], [1.594, 0.922, 3.758], [1.594, 0.955, 0.634], [0.009, 1.836, 6.264], [0.036, 1.815, 8.214], [1.596, 0.917, 8.791], [1.628, 0.901, 5.65], [-1.592, 4.598, 1.264], [-1.593, 4.593, 3.229], [-0.002, 3.669, 3.766], [-0.003, 3.639, 0.668], [-1.591, 4.597, 6.245], [-1.592, 4.638, 8.152], [-0.004, 3.68, 8.779], [-0.002, 3.709, 5.663], [3.175, 1.836, 1.251], [3.143, 1.86, 3.15], [4.77, 0.926, 3.756], [4.771, 0.957, 0.694], [3.175, 1.838, 6.261], [3.143, 1.815, 8.158], [4.765, 0.919, 8.789], [4.739, 0.904, 5.709], [1.593, 4.589, 1.264], [1.594, 4.55, 3.217], [3.184, 3.667, 3.775], [3.185, 3.636, 0.659], [1.592, 4.587, 6.244], [1.59, 4.594, 8.14], [3.184, 3.674, 8.77], [3.185, 3.669, 5.682]]}}, "superlattice_before_relaxing": {"cell_A": [[6.364, 0.0, 0.0], [-3.182, 5.511, 0.0], [0.0, 0.0, 30.969]], "symbols": ["In", "N", "Ga", "N", "Ga", "N", "Ga", "N", "Ga", "N", "In", "N", "Ga", "N", "Ga", "N", "Ga", "N", "Ga", "N", "Ga", "N", "Ga", "N", "Ga", "N", "Ga", "N", "Ga", "N", "Ga", "N", "In", "N", "Ga", "N", "Ga", "N", "In", "N", "Ga", "N", "Ga", "N", "Ga", "N", "Ga", "N", "Al", "N", "Al", "N", "Ga", "N", "Al", "N", "Ga", "N", "Al", "N", "Al", "N", "Ga", "N", "Al", "N", "Ga", "N", "Al", "N", "Ga", "N", "Ga", "N", "Al", "N", "Al", "N", "Ga", "N", "Al", "N", "Al", "N", "Ga", "N", "Al", "N", "Al", "N", "Ga", "N", "Ga", "N", "Al", "N"], "positions_A": [[0.0, 1.828, 1.326], [0.0, 1.738, 3.425], [1.599, 0.904, 4.005], [1.693, 0.876, 0.579], [0.0, 1.809, 6.657], [0.0, 1.827, 8.619], [1.611, 0.916, 9.232], [1.597, 0.903, 5.971], [-1.595, 4.608, 1.275], [-1.681, 4.654, 3.225], [0.0, 3.714, 4.041], [0.0, 3.783, 0.592], [-1.615, 4.591, 6.662], [-1.61, 4.591, 8.602], [-0.0, 3.689, 9.224], [0.0, 3.672, 6.148], [3.182, 1.829, 1.317], [3.182, 1.833, 3.306], [4.765, 0.904, 4.005], [4.671, 0.876, 0.579], [3.182, 1.84, 6.606], [3.182, 1.848, 8.557], [4.753, 0.916, 9.232], [4.767, 0.903, 5.971], [1.595, 4.608, 1.275], [1.681, 4.654, 3.225], [3.182, 3.686, 3.942], [3.182, 3.664, 0.644], [1.615, 4.591, 6.662], [1.61, 4.591, 8.602], [3.182, 3.664, 9.265], [3.182, 3.675, 5.924], [0.0, 1.828, 11.906], [0.0, 1.738, 14.004], [1.599, 0.904, 14.584], [1.693, 0.876, 11.159], [-1.595, 4.608, 11.855], [-1.681, 4.654, 13.805], [0.0, 3.714, 14.621], [0.0, 3.783, 11.172], [3.182, 1.829, 11.897], [3.182, 1.833, 13.885], [4.765, 0.904, 14.584], [4.671, 0.876, 11.159], [1.595, 4.608, 11.855], [1.681, 4.654, 13.805], [3.182, 3.686, 14.522], [3.182, 3.664, 11.223], [0.008, 1.834, 17.117], [0.039, 1.856, 19.024], [1.594, 0.922, 19.627], [1.594, 0.955, 16.504], [0.009, 1.836, 22.134], [0.036, 1.815, 24.083], [1.596, 0.917, 24.66], [1.628, 0.901, 21.519], [-1.592, 4.598, 17.133], [-1.593, 4.593, 19.098], [-0.002, 3.669, 19.635], [-0.003, 3.639, 16.537], [-1.591, 4.597, 22.114], [-1.592, 4.638, 24.021], [-0.004, 3.68, 24.649], [-0.002, 3.709, 21.532], [3.175, 1.836, 17.12], [3.143, 1.86, 19.02], [4.77, 0.926, 19.626], [4.771, 0.957, 16.564], [3.175, 1.838, 22.13], [3.143, 1.815, 24.027], [4.765, 0.919, 24.658], [4.739, 0.904, 21.579], [1.593, 4.589, 17.133], [1.594, 4.55, 19.087], [3.184, 3.667, 19.645], [3.185, 3.636, 16.528], [1.592, 4.587, 22.114], [1.59, 4.594, 24.009], [3.184, 3.674, 24.639], [3.185, 3.669, 21.551], [0.008, 1.834, 27.184], [0.039, 1.856, 29.09], [1.594, 0.922, 29.693], [1.594, 0.955, 26.57], [-1.592, 4.598, 27.2], [-1.593, 4.593, 29.164], [-0.002, 3.669, 29.702], [-0.003, 3.639, 26.603], [3.175, 1.836, 27.187], [3.143, 1.86, 29.086], [4.77, 0.926, 29.692], [4.771, 0.957, 26.63], [1.593, 4.589, 27.2], [1.594, 4.55, 29.153], [3.184, 3.667, 29.711], [3.185, 3.636, 26.594]]}, "superlattice_after_relaxing": {"cell_A": [[6.364, 0.0, 0.0], [-3.182, 5.511, 0.0], [0.0, 0.0, 30.969]], "symbols": ["In", "N", "Ga", "N", "Ga", "N", "Ga", "N", "Ga", "N", "In", "N", "Ga", "N", "Ga", "N", "Ga", "N", "Ga", "N", "Ga", "N", "Ga", "N", "Ga", "N", "Ga", "N", "Ga", "N", "Ga", "N", "In", "N", "Ga", "N", "Ga", "N", "In", "N", "Ga", "N", "Ga", "N", "Ga", "N", "Ga", "N", "Al", "N", "Al", "N", "Ga", "N", "Al", "N", "Ga", "N", "Al", "N", "Al", "N", "Ga", "N", "Al", "N", "Ga", "N", "Al", "N", "Ga", "N", "Ga", "N", "Al", "N", "Al", "N", "Ga", "N", "Al", "N", "Al", "N", "Ga", "N", "Al", "N", "Al", "N", "Ga", "N", "Ga", "N", "Al", "N"], "positions_A": [[0.01, 1.831, 1.345], [0.001, 1.742, 3.444], [1.599, 0.905, 4.011], [1.694, 0.879, 0.577], [-0.001, 1.81, 6.648], [-0.0, 1.827, 8.615], [1.612, 0.916, 9.212], [1.597, 0.903, 5.98], [-1.597, 4.612, 1.279], [-1.684, 4.658, 3.235], [-0.002, 3.719, 4.04], [0.0, 3.782, 0.607], [-1.615, 4.59, 6.657], [-1.61, 4.59, 8.6], [0.0, 3.689, 9.208], [-0.0, 3.672, 6.151], [3.175, 1.835, 1.33], [3.179, 1.836, 3.322], [4.764, 0.905, 4.003], [4.674, 0.881, 0.633], [3.183, 1.841, 6.601], [3.182, 1.85, 8.554], [4.752, 0.915, 9.212], [4.767, 0.903, 5.974], [1.599, 4.603, 1.287], [1.683, 4.653, 3.24], [3.183, 3.688, 3.945], [3.184, 3.664, 0.64], [1.615, 4.59, 6.655], [1.61, 4.591, 8.598], [3.181, 3.665, 9.253], [3.183, 3.675, 5.93], [-0.0, 1.826, 11.874], [-0.002, 1.738, 13.977], [1.599, 0.912, 14.558], [1.694, 0.876, 11.142], [-1.596, 4.611, 11.833], [-1.686, 4.662, 13.786], [-0.003, 3.716, 14.57], [-0.0, 3.785, 11.162], [3.182, 1.829, 11.872], [3.181, 1.834, 13.86], [4.762, 0.913, 14.561], [4.669, 0.876, 11.143], [1.595, 4.611, 11.835], [1.683, 4.662, 13.791], [3.182, 3.685, 14.486], [3.181, 3.665, 11.215], [0.002, 1.815, 17.149], [0.036, 1.838, 19.041], [1.595, 0.919, 19.643], [1.597, 0.945, 16.531], [0.011, 1.834, 22.144], [0.037, 1.814, 24.083], [1.597, 0.916, 24.664], [1.632, 0.9, 21.524], [-1.614, 4.592, 17.171], [-1.604, 4.589, 19.119], [-0.001, 3.661, 19.637], [-0.003, 3.635, 16.681], [-1.587, 4.595, 22.123], [-1.589, 4.638, 24.018], [-0.003, 3.679, 24.658], [-0.0, 3.706, 21.529], [3.178, 1.838, 17.118], [3.144, 1.862, 19.015], [4.767, 0.923, 19.65], [4.766, 0.947, 16.542], [3.175, 1.833, 22.147], [3.144, 1.812, 24.03], [4.768, 0.918, 24.668], [4.737, 0.902, 21.588], [1.612, 4.589, 17.165], [1.606, 4.549, 19.105], [3.184, 3.661, 19.674], [3.183, 3.632, 16.47], [1.59, 4.584, 22.126], [1.589, 4.594, 24.009], [3.185, 3.673, 24.637], [3.185, 3.663, 21.564], [0.009, 1.836, 27.194], [0.039, 1.862, 29.098], [1.61, 0.923, 29.678], [1.591, 0.957, 26.563], [-1.595, 4.598, 27.197], [-1.598, 4.594, 29.147], [-0.001, 3.689, 29.697], [-0.002, 3.638, 26.601], [3.174, 1.84, 27.175], [3.142, 1.87, 29.059], [4.754, 0.926, 29.678], [4.774, 0.959, 26.627], [1.596, 4.588, 27.197], [1.598, 4.551, 29.136], [3.184, 3.666, 29.706], [3.186, 3.637, 26.579]]}, "run_times": ["r²SCAN+rVV10 relaxation of a strained layer in VASP, 2 runs (32 atoms): 1,131 to 1,691 s each on 16 vCPUs (AMD EPYC, Intel Xeon).", "r²SCAN and HSE06 levels of a strained layer in VASP, 2 runs (32 atoms): 1,163 to 4,458 s each on 16 vCPUs (AMD EPYC, Intel Xeon).", "r²SCAN levels of a strained layer, without and with spin–orbit coupling, in VASP, 2 runs (32 atoms): 733 to 1,042 s each on 16 vCPUs (AMD EPYC).", "r²SCAN relaxation of the superlattice in VASP, 2 runs (96 atoms): 1,322 to 3,153 s each on 60 vCPUs (Intel Xeon)."]}